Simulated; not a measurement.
{"formula": "GeS2", "space_group": "P2_1/c", "property": "the gap and the moments in HISS, a hybrid with two range separations", "method": {"name": "a middle-range hybrid, starting from the crystal as relaxed in r²SCAN+rVV10", "program": "dft", "run_in": "HISS", "in_general": "HISS has exact exchange only at middle range (Lucero et al., 2012). Spin–orbit coupling and zero-point motion are left out. Allowing for those, in our tests it usually beat HSE06 in main-group semiconductors above 1.5 eV (tetrahedral ones mostly within 0.3), copper and silver halides, and wide-gap ionic crystals, though there it stays too narrow. Narrower gaps were too wide, and transition-metal oxides' by up to 3 eV. The DFT code gives the levels and the moments, and our own scripts find the band edges among them.", "caveats": ["The authors of HISS fitted its three parameters partly to the band gaps of a small set of solids, and this crystal may have been among them."]}, "notes": ["The DFT code calculated the crystal as relaxed in r²SCAN+rVV10, with no atom moved, in HISS, which has exact exchange only at middle range, on PBE: at most 36%, where two electrons are 0.8 Å apart, and none where they meet or are far apart."], "values": {"band_gap_by_HISS_in_eV": 3.99, "excess_of_the_least_direct_gap_over_the_band_gap_by_HISS_in_eV": 0}, "structure": {"cell": {"a": 6.719, "b": 16.122, "c": 11.445, "beta": 90.79}, "sites": [["Ge", "4e", 0.1576, 0.1527, 0.279], ["Ge", "4e", 0.1734, 0.6925, 0.7761], ["Ge", "4e", 0.329, 0.1516, 0.7208], ["Ge", "4e", 0.3399, 0.5026, 0.7045], ["S", "4e", 0.0731, 0.1691, 0.5998], ["S", "4e", 0.1686, 0.6772, 0.2133], ["S", "4e", 0.1763, 0.6091, 0.622], ["S", "4e", 0.2213, 0.0364, 0.3779], ["S", "4e", 0.2727, 0.1129, 0.1053], ["S", "4e", 0.3293, 0.2442, 0.8633], ["S", "4e", 0.3332, 0.0257, 0.8006], ["S", "4e", 0.4202, 0.6677, 0.9019]], "relaxed_in": "r²SCAN+rVV10", "starting_structure": "a measured one from the Crystallography Open Database"}, "notes_on_the_results": {"notes": ["Band gap (HISS): 3.99 eV, direct, at Γ. r²SCAN+rVV10's own gap is 2.72 eV, and direct."]}, "run_times": {"this_calculation": ["HISS single point with band energies (48 atoms, 4 k-points, bands at 8 k-points): 10 min on 32 vCPUs (AMD EPYC)."]}}